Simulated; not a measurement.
{"formula": "Sr4AsP2", "space_group": "I-42d", "property": "orbital make-up of the electronic states", "method": {"name": "r²SCAN+rVV10, with Löwdin's projections of the states", "program": "our DFT code", "known_error": "In our tests on 61 crystals, our DFT code and VASP agreed within 0.05 eV on a centre and 1 point on a share nine times in ten, but another choice of orbitals often changes a share by 10 to 60% of itself, and typically moves a centre by 0.1 eV, or by 0.3 for an early metal's d and 0.7 for a metal's p."}, "notes": ["Our DFT code projects the states on free atoms' orbitals, made orthogonal by Löwdin's method, and our own script averages over energy, so counts and shares are approximate.", "A shell's centre is the mean energy of the middle 80% of its filled states, over all its element's atoms, and its marks are the means around their 10% and 90% points. Its count includes its share of the bonds, so a formally empty shell has one too.", "Energies are from the Fermi level, and states are counted down to −17 eV. A shell may have gaps between its marks, so its centre is a mean and needn't be a level. Weight in a distant band can pull a mark far out, and the centre too.", "Densities of states are of both spins, and are converged to about 5%, except beside narrow peaks and in dips. Those at the Fermi level are averaged over about 0.1 eV, so beside a steep edge they take in its tail.", "The rest of the states lies in shells that aren't named, such as most elements' outer s, or in no orbital, as between the atoms. Most metals' empty p shells aren't projected on, so their neighbours' counts and shares take in part of that weight.", "The empty d shell of Sr is projected on for the shares, and not for the counts.", "The d shell of Sr is wide enough to take in part of the neighbours' states, so its weight at the Fermi level can be too high."], "structure": {"cell": {"a": 9.293, "c": 9.258}, "sites": [["Sr", "16e", 0.0706, 0.1783, 0.3078], ["As", "4a", 0, 0, 0], ["P", "8d", 0.3743, 0.25, 0.125]], "relaxed_in": "r²SCAN+rVV10", "starting_structure": "a calculated one from the Alexandria database"}, "values": {"filled_shells": {"As 4s": {"electrons_per_atom": 1.8, "centre_eV": -9.1, "lower_mark_eV": -9.2, "upper_mark_eV": -8.8}, "As 4p": {"electrons_per_atom": 4.8, "centre_eV": -0.9, "lower_mark_eV": -2.0, "upper_mark_eV": -0.2}, "P 3p": {"electrons_per_atom": 4.8, "centre_eV": -0.88, "lower_mark_eV": -1.9, "upper_mark_eV": -0.2}}, "states_at_the_fermi_level_per_eV_per_atom": 0.91, "mean_states_per_eV_per_atom_in_ranges_from_the_fermi_level": {"−1.5 to 0 eV": 1.23, "−0.3 to 0 eV": 1.34, "0 to 0.3 eV": 0.43, "0 to 1.5 eV": 0.096}, "shares_at_the_fermi_level_percent": {"P 3p": 49, "As 4p": 29, "Sr 4d": 20, "the rest": 3}, "states_at_the_fermi_level_per_eV_per_atom_of_its_element": {"Sr 4d": 0.31, "As 4s": 0.008, "As 4p": 1.81, "P 3p": 1.55}}, "ground_state": {"method": "r²SCAN+rVV10", "program": "our DFT code", "energy_above_hull_meV_per_atom": 59, "magnetic_order": "none"}, "notes_on_the_results": {"notes": ["Within 1.5 eV of the Fermi level the density of states, per eV and atom and averaged over about 0.1 eV, is highest (1.83) at −0.95 eV. It stays above half of that from −1.08 to −0.03 eV. Within 1.5 eV of the Fermi level it is lowest (0.000) at the upper end of that range."]}, "run_times": {"this_property": ["Our DFT code, r²SCAN+rVV10 single point with density of states, 2 runs (14 atoms, 6×6×6 k-mesh, 10×10×10 k-mesh for the density of states): 51 to 52 s each on 16 vCPUs (AMD EPYC).", "Of these, the runs added for the analysis of the shells (methods run: r²SCAN+rVV10) used 14 vCPU-minutes.", "Of these, the runs added for the analysis of the Fermi level (methods run: r²SCAN+rVV10) used 14 vCPU-minutes.", "A calculation may also rest on runs that weren't added for it."]}}